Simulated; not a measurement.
{"formula": "MgGaRhO4", "space_group": "Imma", "property": "dielectric response", "method": {"name": "r²SCAN perturbation theory, at 0 K", "program": "dft", "known_error": "In our tests against measurements, in r²SCAN, electronic permittivities under 5, in transition metals' compounds, were typically 10% off (4 crystals), and static ones under 20 were 4% off (85, mostly measured at room temperature)."}, "notes": ["In our tests on crystals that have gaps under 1.5 eV and no Pb or Bi, the electronic permittivity was up to 40% off.", "The indices and the reflectance, at normal incidence, hold well below the gap and above the vibrations, and the polarisability is by Clausius and Mossotti's relation. A single permittivity is a mean over directions, and the single index and the reflectance follow from the mean electronic permittivity. The principal indices are listed lowest first, and the birefringence is their spread.", "Tensors have x along a and y in the plane of a and b, and a Born tensor is that of the atom at its site's listed position, with a row for each direction of the field. An element's sites are numbered in the structure's order.", "The listed frequencies are harmonic, at Γ and transverse, with each degenerate set given once. Stability away from Γ wasn't calculated."], "caution": "Some of these results are doubtful; see the notes after them.", "structure": {"cell": {"a": 5.859, "b": 5.975, "c": 8.351}, "sites": [["Mg", "4c", 0.25, 0.25, 0.25], ["Ga", "4e", 0, 0.25, 0.637], ["Rh", "4a", 0, 0, 0], ["O", "8h", 0, 0.0114, 0.2457], ["O", "8i", 0.2409, 0.25, 0.0006]], "relaxed_in": "r²SCAN", "starting_structure": "a calculated one from the Alexandria database"}, "values": {"static_permittivity": 9.33, "electronic_permittivity": 4.91, "ionic_permittivity": 4.42, "refractive_index": 2.22, "principal_refractive_indices": [2.181, 2.183, 2.283], "birefringence": 0.102, "reflectance_below_the_gap": 0.143, "electronic_polarisability_Å3_per_formula_unit": 9.87, "static_permittivity_tensor": [[10.2, 0, 0], [0, 8.77, 0], [0, 0, 9.03]], "electronic_permittivity_tensor": [[4.76, 0, 0], [0, 5.21, 0], [0, 0, 4.76]], "born_charges_e": [{"site": "Mg", "mean": 2.09, "tensor": [[1.98, 0, 0.55], [0, 2.2, 0], [0.73, 0, 2.08]]}, {"site": "Ga", "mean": 3.19, "tensor": [[3.76, 0, 0], [0, 2.51, 0], [0, 0, 3.28]]}, {"site": "Rh", "mean": 2.36, "tensor": [[2.09, 0, 0], [0, 2.89, -0.39], [0, -0.23, 2.09]]}, {"site": "O1", "mean": -1.85, "tensor": [[-1.35, 0, 0], [0, -1.7, 0.29], [0, 0.38, -2.48]]}, {"site": "O2", "mean": -1.97, "tensor": [[-2.57, 0, 0.4], [0, -2.1, 0], [0.35, 0, -1.25]]}], "infrared_active_frequencies_cm-1": [172, 204, 206, 214, 216, 303, 342, 369, 392, 442, 451, 455, 483, 483, 513, 543, 580, 611, 641, 691], "permittivity_that_each_adds": [0.12, 0.14, 0.09, 0.33, 0.28, 0.12, 0.17, 0.01, 0.1, 0.01, 0.14, 0.87, 0.0, 0.13, 0.5, 0.62, 0.34, 0.17, 0.21, 0.08], "other_optical_frequencies_cm-1": [195, 197, 204, 207, 306, 317, 355, 390, 447, 473, 489, 500, 500, 526, 545, 592, 627, 657, 703], "highest_polar_longitudinal_frequency_cm-1": 739}, "ground_state": {"method": "r²SCAN", "program": "dft", "energy_above_hull_meV_per_atom": 0, "magnetic_order": "none"}, "notes_on_the_results": {"notes": ["The k-mesh may be coarse for the vibrations. It wasn't refined further, since a small error in their forces would change the static permittivity by under 4%.", "The least direct gap is only 1.06 eV in r²SCAN, whose gaps are usually too narrow, so the electronic permittivity and the figures that grow with it may be too large. In our tests r²SCAN's ε∞ was 7% above measurement in GaAs, but 29% in Cu₂O, whose band edge has d states.", "Of the 4.42 that the ions add to the mean permittivity, 0.87 comes from the vibration at 455 cm⁻¹ (kinetic energy 57% O and 36% Mg), 0.62 from that at 543 cm⁻¹ (76% O and 22% Rh) and 0.50 from that at 513 cm⁻¹ (78% O and 21% Rh). The lowest vibration that adds 0.1 or more is at 172 cm⁻¹ (65% Rh, 18% O and 18% Ga), and adds 0.12. The polar vibrations' mean frequency, weighted by what each adds and taken over inverse squares, is 341 cm⁻¹.", "The lowest optical vibration's kinetic energy is 65% Rh, 18% O and 18% Ga, and the highest one's 99% O.", "The structure's symmetry forbids piezoelectricity.", "The remaining notes are on the crystal's structure and ground state.", "In our tests on compounds of Rh, Ir, Pd, Pt or Au with oxygen or a halogen, so narrow a gap in r²SCAN was typically 45 to 65% narrower than HSE06's, which may itself be too wide."]}, "run_times": {"this_property": ["r²SCAN DFPT Γ-point phonons, permittivity and Born charges with their ground state (14 atoms, 144 k-points, further k-points of its own for the field's response): 63 s on 16 vCPUs (AMD EPYC)."]}}